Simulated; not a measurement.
{"formula": "K3EuSi3O8(OH)2", "space_group": "Pnma", "property": "Mössbauer parameters", "of": {"nucleus": "151Eu"}, "method": {"name": "r²SCAN", "program": "dft", "known_error": "In our tests its isomer shifts missed 26 measured ones by 1.3 mm/s on average, of a range of 14."}, "notes": ["The parameters are for atoms at rest. Velocities are for the γ ray of 21.54 keV. The coupling is eQVzz, for the ground level's tabulated quadrupole moment Q of +903 mb (Stone, IAEA, INDC(NDS)-0833, 2021).", "The isomer shift is against EuF₃, from the density at the nucleus by a straight line that is fitted to the measured shifts of 26 sites. It spreads the shifts of Eu(II) about half as widely again as they are measured. For Eu(III) it has held only in oxides and a fluoride. Beside Cl and Br, r²SCAN left that ion partly divalent, and its shift 4 mm/s too low. We haven't compared this nucleus's calculated couplings with measured ones.", "Spin–orbit coupling is left out, which can move the gradients at and beside Eu. In our tests it moved some heavy elements' by next to nothing, and Bi's in Bi₂Se₃ by over half.", "The gradients are those of the magnetic state, whose order, uneven filling of the orbitals or slight distortion can give a site a gradient or an asymmetry that the structure's symmetry forbids.", "The remaining notes are on the crystal's structure and ground state.", "r²SCAN puts Eu's filled 4f levels too high, which narrows the gap of a compound of divalent Eu or closes it, and its volume can be 5% too small. It also binds trivalent Eu too weakly, by about 0.6 eV for each Eu atom beyond its usual error, in our test against measurement.", "Beside the open 4f shell of trivalent Ce, Eu or Yb, the gap in r²SCAN usually opens at the 4f levels, and was 4 to 8 times too narrow in our tests on five oxides.", "r²SCAN can choose the wrong magnetic order, or give one to a crystal that really has none."], "caution": "The crystal's structure or ground state is in some doubt; see the notes after the results.", "values": {"sites": {"Eu": {"isomer_shift_mm_per_s": 2.3, "quadrupole_coupling_mm_per_s": null}}}, "structure": {"cell": {"a": 13.238, "b": 13.584, "c": 5.932}, "sites": [["K", "4c", 0.1259, 0.25, 0.0723], ["K", "8d", 0.1368, 0.0184, 0.4165], ["Eu", "4c", 0.4574, 0.25, 0.9202], ["H", "8d", 0.0733, 0.0619, 0.8902], ["Si", "4c", 0.2486, 0.25, 0.5743], ["Si", "8d", 0.0982, 0.6006, 0.9155], ["O", "4c", 0.1283, 0.25, 0.5583], ["O", "4c", 0.2925, 0.25, 0.8253], ["O", "8d", 0.0317, 0.6274, 0.1357], ["O", "8d", 0.0411, 0.6246, 0.6835], ["O", "8d", 0.1324, 0.0178, 0.9185], ["O", "8d", 0.2102, 0.6536, 0.9295]], "relaxed_in": "r²SCAN", "starting_structure": "a calculated one from the Materials Project"}, "ground_state": {"method": "r²SCAN", "program": "dft", "energy_above_hull_meV_per_atom": 0, "magnetic_order": "ferromagnetic", "kind_of_order_is_decided_in_this_method": false}, "notes_on_the_results": {"notes": ["At Eu the calculation gives a quadrupole coupling eQVzz of −10.21 mm/s, from Vzz = −8.12 at 24° to its shortest bond (to O) and η = 0.83, with Vzz in 10²¹ V/m².", "No quadrupole coupling is given as a value, since the f shell isn't half full, and this calculation can't be relied on for which of its orbitals are filled.", "No hyperfine field is given, since in our tests at Eu and Gd its contact part was 3 to 8 times the whole measured field.", "The remaining notes are on the crystal's structure and ground state.", "Its Eu has a moment of about 6 μB, which marks it as trivalent, or nearly so. The real trivalent ion has no moment in its ground state, since its orbital moment, which is left out here, cancels its spin. r²SCAN also puts its one empty majority-spin 4f level at or just above the Fermi level, which closes any real gap or makes it far too narrow.", "The magnetic order is undecided, since the lowest states are too close to rank with confidence."]}, "run_times": {"this_property": ["r²SCAN single point with electric field gradients (76 atoms, 40 k-points, spin-polarised): 3.5 min on 16 vCPUs (AMD EPYC)."]}}